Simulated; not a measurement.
{"material": "amorphous Al₆₉Hf₂₅Si₆ oxide", "family": "amorphous high-κ oxides", "design": {"base": "Al", "second": "Si", "second_percent": 6, "third": "Hf", "third_percent": 25, "fourth": null, "fourth_percent": 0, "nitrogen": 0}, "nominal_atomic_percent": {"Al": 25.99, "Hf": 9.42, "O": 62.34, "Si": 2.26}, "method": "One cell of this glass, which learned potentials quenched from the melt and DFT then relaxed. One cell's values scatter about the glass's. Springs kept the hot anions from pairing. So fast a quench leaves more disorder than a real glass has, and the composition may really crystallise or unmix. VASP then calculated the cells in r²SCAN+rVV10 at one k-point, without spin. A cell counts as relaxed if no force is over 0.15 eV/Å. A learned potential proposes how the ions follow a strain or a field, and directions in which it slides are pinned. That can leave one cell's modulus a fifth too high. The moduli are Voigt's averages, an upper bound. Neighbours are counted within 1.32 times the cation's usual distance to its three nearest anions, and their means are over the cations. The mean bond length averages each kind of bond's median. The formation energy is from the elements' crystals and molecules, whose runs had their own cutoff and k-meshes, with no correction. The electrons' responses are plain r²SCAN's. The spectrum is of independent electrons on a finer mesh, with the empty bands raised by HSE06's shift. Tauc's line is fitted where α is 30,000 to 200,000 per cm, and no gap is given where it ends well below the cells' lowest transitions. The index is at 633 nm, from ε∞ in a finite field, with that spectrum's dispersion.", "check_against_measurements": {"summary": "Against measurements on dense films and bulk glasses of oxides and oxynitrides, this method's mean error, and its root-mean-square error in a change, were: density 1% low and 5% (45 cases); Young's modulus 18% low and 21% (29 cases); index 1% high and 3% (34 cases); dielectric constant κ 3% low and 37% (76 cases); Tauc gap 13% low and 23% (31 cases, and 1 with no value). Over amorphous materials of all sorts, they were 1% high and 2% for 50 bond lengths, and 1% high and 13% for 53 coordination numbers. No formation energy or thermal conductivity was compared.", "properties": {"density": {"bar": "met", "least_change_taken_as_resolved": "12%"}, "Young's modulus": {"bar": "missed, with an error in a change of 21% (23% among films), against a bar of 11% and 64% for predicting no change", "least_change_taken_as_resolved": "26%"}, "refractive index": {"bar": "missed, with an error in a change of 4.1% among films, against a bar of 3.5% and 19% for predicting no change", "least_change_taken_as_resolved": "7%"}, "dielectric constant κ": {"bar": "missed, with an error in a change of 37% (45% among films), against a bar of 15% and 90% for predicting no change", "least_change_taken_as_resolved": "57%"}, "Tauc gap": {"bar": "missed, with an error in a change of 23%, against a bar of 9% and 39% for predicting no change", "least_change_taken_as_resolved": "26%"}, "mean bond length": {"bar": "missed, with an error in a change of 2.7% among films, against a bar of 2% and 22% for predicting no change", "least_change_taken_as_resolved": "4%"}, "mean coordination number": {"bar": "missed, with an error in a change of 13% (15% among films), against a bar of 10% and 69% for predicting no change", "least_change_taken_as_resolved": "17%"}}}, "atoms_in_the_cell": {"Al": 26, "Hf": 10, "O": 63, "Si": 2}, "density_g_per_cm3": 5.215, "youngs_modulus_gpa": 142.515, "mean_coordination": 5.132, "mean_bond_length_angstrom": 1.905, "formation_energy_ev_per_atom": -3.336, "static_dielectric_constant": 11.085, "refractive_index": 1.808, "tauc_gap_ev": 6.006, "bulk_modulus_gpa": 99.593, "shear_modulus_gpa": 56.486, "electronic_dielectric_constant": 3.206, "hse06_gap_between_levels_at_gamma_ev": 5.616, "failures": [], "structure_from_the_learned_potential": {"cubic_cell_side_angstrom": 10.439, "positions_angstrom": {"Al": [[3.301, 4.155, 7.802], [8.897, 5.88, 5.416], [6.388, 4.562, 4.455], [3.985, 6.872, 3.674], [8.429, 9.103, 6.907], [1.429, 3.274, 1.367], [3.59, 8.378, 1.143], [9.632, 7.58, 9.745], [0.109, 5.023, 3.632], [6.051, 1.864, 4.697], [8.502, 2.695, 3.759], [6.646, 7.393, 5.758], [9.277, 0.981, 5.938], [1.999, 6.664, 9.329], [1.753, 9.232, 3.638], [3.546, 2.457, 10.279], [9.313, 8.147, 1.848], [5.48, 0.527, 0.265], [7.909, 0.989, 8.895], [0.962, 2.435, 9.0], [5.798, 2.508, 7.273], [9.718, 8.346, 4.476], [6.187, 3.623, 1.589], [3.447, 5.398, 1.249], [6.287, 6.403, 1.039], [9.942, 5.179, 7.945]], "Hf": [[6.36, 8.208, 9.014], [6.286, 9.106, 2.599], [2.942, 9.784, 8.808], [1.906, 7.292, 6.483], [4.768, 9.8, 5.587], [9.081, 4.655, 0.7], [0.785, 0.102, 0.691], [3.217, 4.137, 4.272], [6.87, 4.954, 8.176], [3.397, 1.168, 2.748]], "O": [[4.406, 2.437, 4.035], [9.271, 9.801, 5.396], [6.449, 6.214, 9.693], [7.21, 6.002, 4.773], [2.726, 3.365, 6.279], [5.91, 0.191, 3.96], [8.52, 7.63, 5.862], [6.142, 3.49, 5.818], [1.559, 0.254, 2.597], [2.24, 2.9, 2.962], [8.801, 0.369, 7.544], [7.635, 2.92, 0.746], [7.401, 5.15, 1.739], [9.205, 1.741, 2.449], [8.465, 5.007, 6.899], [6.873, 8.182, 0.681], [0.116, 8.761, 2.902], [6.606, 10.337, 9.387], [7.172, 2.5, 8.332], [0.238, 4.492, 2.004], [8.092, 8.468, 3.101], [0.324, 1.885, 5.714], [0.196, 3.107, 10.434], [5.115, 4.942, 1.078], [2.274, 9.346, 0.309], [6.979, 0.461, 1.492], [4.457, 8.596, 9.6], [0.279, 6.178, 9.322], [9.211, 6.696, 0.844], [9.92, 6.56, 4.062], [5.382, 8.057, 4.541], [6.16, 6.614, 7.296], [6.572, 9.03, 6.765], [0.406, 3.571, 7.612], [5.0, 3.864, 8.13], [2.269, 1.669, 0.835], [4.173, 0.922, 9.478], [2.637, 2.888, 8.787], [1.127, 4.324, 4.872], [0.238, 6.168, 6.628], [2.76, 4.04, 0.481], [4.552, 10.008, 1.545], [6.766, 3.141, 3.313], [9.044, 0.958, 10.321], [8.665, 4.765, 9.231], [9.108, 4.205, 4.299], [2.732, 5.767, 8.017], [2.766, 5.549, 2.846], [1.182, 0.659, 9.087], [3.223, 10.31, 4.357], [4.908, 5.2, 3.888], [7.943, 1.723, 5.08], [1.669, 8.154, 8.432], [2.907, 6.807, 0.369], [9.958, 8.964, 0.352], [1.091, 8.531, 5.175], [2.933, 8.171, 2.86], [5.322, 1.152, 6.321], [3.141, 6.377, 5.243], [5.042, 7.344, 2.058], [4.974, 2.244, 1.038], [3.452, 9.148, 6.934], [8.505, 8.161, 8.518]], "Si": [[1.061, 3.244, 6.095], [8.229, 1.453, 1.189]]}}, "structure_relaxed_by_dft": {"cubic_cell_side_angstrom": 10.418, "positions_angstrom": {"Al": [[3.289, 4.138, 7.797], [8.899, 5.885, 5.408], [6.382, 4.558, 4.449], [3.968, 6.857, 3.654], [8.419, 9.091, 6.891], [1.424, 3.262, 1.369], [3.584, 8.36, 1.127], [9.624, 7.553, 9.708], [0.132, 5.039, 3.618], [6.047, 1.859, 4.696], [8.502, 2.703, 3.759], [6.637, 7.378, 5.743], [9.268, 0.987, 5.931], [1.989, 6.634, 9.311], [1.75, 9.225, 3.63], [3.535, 2.448, 10.253], [9.277, 8.132, 1.823], [5.466, 0.514, 0.262], [7.901, 0.99, 8.882], [0.941, 2.413, 8.982], [5.779, 2.498, 7.274], [9.674, 8.349, 4.435], [6.174, 3.619, 1.593], [3.44, 5.381, 1.24], [6.281, 6.386, 1.032], [9.908, 5.159, 7.923]], "Hf": [[6.343, 8.186, 8.979], [6.269, 9.074, 2.602], [2.911, 9.765, 8.803], [1.906, 7.29, 6.468], [4.755, 9.773, 5.583], [9.073, 4.637, 0.695], [0.769, 0.091, 0.722], [3.226, 4.13, 4.266], [6.85, 4.937, 8.15], [3.409, 1.165, 2.744]], "O": [[4.41, 2.43, 4.039], [9.255, 9.796, 5.375], [6.438, 6.214, 9.668], [7.206, 5.997, 4.758], [2.733, 3.355, 6.267], [5.896, 0.194, 3.957], [8.499, 7.628, 5.844], [6.118, 3.496, 5.823], [1.555, 0.28, 2.613], [2.253, 2.902, 2.952], [8.79, 0.37, 7.533], [7.616, 2.912, 0.743], [7.39, 5.135, 1.742], [9.19, 1.74, 2.451], [8.436, 4.999, 6.876], [6.869, 8.169, 0.699], [0.115, 8.77, 2.859], [6.596, 10.321, 9.371], [7.166, 2.502, 8.319], [0.246, 4.481, 2.0], [8.084, 8.455, 3.111], [0.339, 1.878, 5.69], [0.184, 3.091, 10.417], [5.106, 4.925, 1.057], [2.262, 9.324, 0.318], [6.959, 0.456, 1.5], [4.446, 8.588, 9.605], [0.279, 6.129, 9.308], [9.19, 6.674, 0.831], [9.904, 6.569, 4.033], [5.377, 8.044, 4.524], [6.131, 6.606, 7.276], [6.555, 9.013, 6.763], [0.398, 3.559, 7.594], [4.983, 3.849, 8.138], [2.262, 1.655, 0.832], [4.163, 0.916, 9.456], [2.614, 2.863, 8.762], [1.14, 4.323, 4.857], [0.226, 6.153, 6.605], [2.749, 4.027, 0.469], [4.542, 9.983, 1.543], [6.763, 3.134, 3.317], [9.03, 0.946, 10.309], [8.635, 4.758, 9.208], [9.113, 4.21, 4.3], [2.727, 5.754, 7.994], [2.754, 5.541, 2.835], [1.168, 0.64, 9.079], [3.216, 10.284, 4.359], [4.909, 5.194, 3.863], [7.932, 1.736, 5.082], [1.635, 8.128, 8.43], [2.902, 6.79, 0.362], [9.932, 8.939, 0.332], [1.08, 8.512, 5.151], [2.928, 8.163, 2.852], [5.318, 1.143, 6.319], [3.147, 6.368, 5.236], [5.026, 7.32, 2.046], [4.96, 2.233, 1.045], [3.427, 9.108, 6.925], [8.487, 8.136, 8.491]], "Si": [[1.068, 3.244, 6.078], [8.207, 1.448, 1.194]]}}, "run_times": ["melt and quench on the learned potential PET-MAD-S 1.6 (with VASP's single points, to correct its pressure), 6 runs (98 to 101 atoms): 7,484 to 10,276 s each on 4 vCPUs (AMD EPYC).", "r²SCAN+rVV10 relaxation in VASP, 6 runs (98 to 101 atoms): 191 to 364 s each on 16 vCPUs (AMD EPYC, Intel Xeon).", "r²SCAN response to a field in VASP, 4 runs (98 to 101 atoms): 1,026 to 1,222 s each on 16 vCPUs (AMD EPYC).", "r²SCAN+rVV10 force constants in VASP, 4 runs (98 to 101 atoms): 420 to 683 s each on 16 vCPUs (AMD EPYC, Intel Xeon).", "r²SCAN+rVV10 elastic constants in VASP, 6 runs (98 to 101 atoms): 625 to 1,049 s each on 16 vCPUs (AMD EPYC, Intel Xeon).", "HSE06 levels in VASP, 4 runs (98 to 101 atoms): 89 to 199 s each on 16 vCPUs (AMD EPYC, Intel Xeon).", "r²SCAN optical spectrum in VASP, 4 runs (98 to 101 atoms): 449 to 706 s each on 16 vCPUs (AMD EPYC, Intel Xeon)."]}